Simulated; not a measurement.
{"formula": "Zr2C", "space_group": "P4_2/mnm", "property": "relaxed structure and formation energy", "method": {"name": "r²SCAN", "program": "dft", "known_error": "On alloys and other crystals with few anions or none in our tests, it missed measured formation enthalpies by 0.05 eV per atom and volumes by 1.5% on average. Its competing phases and elements may have used any of our builds. Put on one zero, their energies agreed within 0.13 meV per atom in nine of ten, but about one magnetic run in fifty ended in another state."}, "notes": ["A learned potential took the relaxation's first steps, and DFT finished it. No distortion of lower symmetry was looked for, except any that an order of spins or orbitals brings, so the crystal may be unstable against one.", "The hull is built from a list of measured and predicted phases of these elements, in the same method. Most of those were relaxed by a learned potential and then loosely by DFT, which in a few left the potential's cell as it was.", "In our tests the cohesive energies of 22 transition metals missed by 0.4 eV per atom on average, and a compound carries its elements' errors in proportion.", "The states at the Fermi level are averaged over about 0.1 eV.", "The formation energy is relative to ω-Zr (lower in r²SCAN than its usual form) and graphite."], "values": {"formation_energy_eV_per_atom": -0.671, "energy_above_hull_meV_per_atom": 70, "cohesive_energy_eV_per_atom": 7.0, "band_gap_eV": 0.0, "states_at_fermi_level_per_eV_per_atom": 0.65, "unenhanced_sommerfeld_coefficient_mJ_per_K2_per_mol_of_atoms": 1.53, "density_g_per_cm3": 6.26, "volume_Å3_per_atom": 17.19, "magnetic_order": "none", "dimensions_of_bonding": 3, "is_polar": false, "nearest_neighbours_Å": {"Zr–C": 2.32}, "neighbours": {"Zr": "3 C at 2.32 Å and 11 Zr (1 at 3.15, 8 at 3.28 and 2 at 3.41 Å)", "C": "6 Zr at 2.32 Å [CZr₆ octahedron, angles 85 to 95°]"}, "lowest_mixture_of_other_formulas": [{"formula": "Zr3C2", "space_group": "Fddd", "share_of_atoms": 0.833, "formation_energy_eV_per_atom": -0.885, "structure_is_from": "OQMD"}, {"formula": "Zr", "share_of_atoms": 0.167}], "energy_above_that_mixture_meV_per_atom": 67}, "structure": {"cell": {"a": 5.503, "c": 3.407}, "sites": [["Zr", "4f", 0.2979, 0.2979, 0], ["C", "2a", 0, 0, 0]], "relaxed_in": "r²SCAN", "before_relaxation": {"source": "a calculated one from the Alexandria database", "space_group": "P4_2/mnm", "cell": {"a": 5.521, "c": 3.409}, "sites": [["Zr", "4f", 0.2975, 0.2975, 0], ["C", "2a", 0, 0, 0]]}}, "notes_on_the_results": {"notes": ["Through its 3 C, Zr shares an edge with 1 Zr, and corners with 13 Zr (Zr–C–Zr 90 to 180°).", "The crystal lies 70 meV per atom above another structure of this formula, one built by analogy with a form of Ti₂C, in space group Fd-3m. That structure has a formation energy of −0.741 eV per atom and 17.5 Å³ per atom, and is listed with 12 atoms in its primitive cell. On its own mesh of k-points, that structure's gap is zero in r²SCAN.", "No lower state came from starting with parallel or opposed spins."]}, "run_times": {"relaxation_and_ground_state": ["The learned potential PET-MAD, first guess at the structure, which DFT may not use (6 atoms): 9 s on 4 vCPUs (AMD EPYC).", "r²SCAN single point, 12 runs: from 5 s (6 atoms, 300 k-points, light settings) to 19 s (6 atoms, 300 k-points, spin-polarised, light settings) on 4 vCPUs (AMD EPYC), summing to 2.3 min.", "r²SCAN relaxation (6 atoms, 350 k-points, 5 steps): 12 s on 4 vCPUs (AMD EPYC).", "r²SCAN single point with band energies (6 atoms, 400 k-points, bands at 213 k-points): 10 s on 4 vCPUs (AMD EPYC).", "Together these used 11 vCPU-minutes."]}}